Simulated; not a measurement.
{"formula": "SrRu2Ge2", "space_group": "I4/mmm", "property": "electric field gradients and quadrupole couplings", "method": {"name": "r²SCAN", "program": "dft", "known_error": "In our tests on 74 crystals, 83 quadrupole couplings of various elements lay typically 10% from the measured ones, and within 25% four times in five, though small ones can be far off."}, "notes": ["The gradients are for atoms at rest. Vzz is the tensor's principal value of largest size. A coupling is the size of eQVzz/h, for the isotope's tabulated quadrupole moment Q (Stone, IAEA, INDC(NDS)-0833, 2021)."], "caution": "Some of these results are doubtful; see the notes after them.", "structure": {"cell": {"a": 4.32, "c": 10.322}, "sites": [["Sr", "2a", 0, 0, 0], ["Ru", "4d", 0, 0.5, 0.25], ["Ge", "4e", 0, 0, 0.3576]], "relaxed_in": "r²SCAN", "starting_structure": "a calculated one from the Materials Project"}, "values": {"sites": {"Sr": {"Vzz_1e21_V_per_m2": -8.77, "asymmetry": 0.0, "isotope": "87Sr", "quadrupole_coupling_size_MHz": 64.7, "highest_NQR_line_MHz": 10.8}, "Ru": {"Vzz_1e21_V_per_m2": 6.74, "asymmetry": 0.0, "isotope": "101Ru", "quadrupole_coupling_size_MHz": 74.9, "highest_NQR_line_MHz": 22.5}, "Ge": {"Vzz_1e21_V_per_m2": 9.99, "asymmetry": 0.0, "Vzz_axis": "along c", "isotope": "73Ge", "quadrupole_coupling_size_MHz": 47.3, "highest_NQR_line_MHz": 7.89}}}, "ground_state": {"method": "r²SCAN", "program": "dft", "energy_above_hull_meV_per_atom": 0, "magnetic_order": "none"}, "notes_on_the_results": {"notes": ["By Löwdin's projections, Ge's p orbital along the axis of Vzz holds 0.89 electrons, and the two across it 0.96 each on average. These counts move charge from anions to cations, so they compare only between sites with like neighbours, and to about 0.03 electron. So small an imbalance says little about the gradient.", "At Sr and Ru, a coarser mesh of k-points may change the gradient by up to a quarter, or by 0.04 × 10²¹ V/m² where it is small."]}, "run_times": {"this_property": ["r²SCAN single point with electric field gradients, 2 runs (5 atoms): 14 s (2,025 k-points) and 28 s (4,096 k-points) on 4 vCPUs.", "r²SCAN single point (5 atoms, 972 k-points): 8 s on 4 vCPUs (AMD EPYC).", "Together these used 3.3 vCPU-minutes."]}}